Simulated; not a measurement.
{"formula": "ZnCr2S4", "space_group": "Fd-3m", "property": "surface energy and band edges", "of": {"face": "(1 1 0)", "terminations": ["ZnCrS2, with S at 1.63 Å beneath it as cut", "S, with Cr at 0.14 Å beneath it as cut"]}, "method": {"name": "r²SCAN on a slab", "program": "dft"}, "notes": ["The cut breaks 11.3 Cr–S (2.41 Å) and 2.8 Zn–S (2.33 Å) bonds per nm², for the two new faces together.", "The slab's two sides differ, so its energy and stress are their means, and any pair of numbers is in the order of the terminations.", "The slab is bare and stoichiometric. A learned potential (PET-OMat) chose its cut.", "The remaining notes are on the crystal's structure and ground state.", "r²SCAN can choose the wrong magnetic order, or give one to a crystal that really has none."], "caution": "Some of these results are doubtful; see the notes after them.", "structure": {"origin_choice": 2, "cell": {"a": 10.004}, "sites": [["Zn", "8a", 0.125, 0.125, 0.125], ["Cr", "16d", 0.5, 0.5, 0.5], ["S", "32e", 0.2596, 0.2596, 0.2596]], "relaxed_in": "r²SCAN", "starting_structure": "a measured one from the Crystallography Open Database", "slab": {"atoms": 70, "thickness_A": 17.7, "surface_cell": {"a": 7.07, "b": 10.0, "gamma": 90.0}}}, "values": {"mean_surface_energy_J_per_m2": null, "ionisation_energy_eV": null, "electron_affinity_eV": null}, "ground_state": {"method": "r²SCAN", "program": "dft", "energy_above_hull_meV_per_atom": 0, "magnetic_order": "ferromagnetic"}, "notes_on_the_results": {"notes": ["As cut, the slab has an electric field inside, from a polar cut or from charge that passes between its sides, and it wasn't relaxed. Another termination of this face needn't have one. Such a field tilts a slab's levels, and makes its energy depend on its thickness. So its figures are unreliable, and none is given as a value.", "The remaining notes are on the crystal's structure and ground state.", "The gap depends on the magnetic order: on the k-points of the final runs in r²SCAN, an order with opposed spins at +1.5 meV per Cr has a gap about 0.7 eV wider than the given order's.", "Without a U, the gap in r²SCAN of a compound with moments on an open d shell can be several times too narrow."], "on_the_method": {"known_error": "None applies, since it gives no value."}}, "run_times": {"this_property": ["The learned potential PET-OMat, first guess at the structure, which DFT may not use (14 atoms): 10 s on 4 vCPUs (AMD EPYC).", "The learned potential PET-OMat, screening and relaxations of candidate slabs, 4 runs: from 71 s (at most 96 atoms, 1 face) to 3.3 min (at most 200 atoms, 1 face) on 16 vCPUs (Intel Xeon), summing to 8.6 min.", "r²SCAN single point, 20 runs (spin-polarised): from 23 s (42 atoms, 6 k-points, cell with vacuum) to 8.3 min (112 atoms, 32 k-points, cell with vacuum) on 16 vCPUs (AMD EPYC), summing to 47 min.", "r²SCAN single point, 2 runs (14 atoms, spin-polarised): 26 s (112 k-points) and 27 s (96 k-points) on 4 vCPUs (AMD EPYC).", "r²SCAN single point, 2 runs (14 atoms, spin-polarised): 29 s (120 k-points) and 1.9 min (832 k-points) on 4 vCPUs.", "r²SCAN single point (28 atoms, 56 k-points, spin-polarised): 26 s on 16 vCPUs (AMD EPYC).", "r²SCAN single point (28 atoms, 480 k-points, spin-polarised): 8 s on one H100 GPU.", "r²SCAN relaxation in a fixed cell, 7 runs (spin-polarised, cell with vacuum): from 69 s (42 atoms, 12 k-points, 6 steps) to 5.9 min (112 atoms, 8 k-points, 6 steps) on 16 vCPUs (AMD EPYC), summing to 21 min.", "r²SCAN single point with band energies, 2 runs (bands at 14 k-points, spin-polarised, cell with vacuum): 1.9 min (70 atoms, 12 k-points) and 8.8 min (112 atoms, 8 k-points) on 16 vCPUs (AMD EPYC).", "r²SCAN single point with band energies, 2 runs (14 atoms, bands at 1 k-point, spin-polarised): 8 s (3×3×3 k-mesh) and 9 s (4×4×4 k-mesh) on 4 vCPUs (AMD EPYC).", "HSE06 single point with band energies (14 atoms, 3×3×3 k-mesh, bands at 1 k-point, spin-polarised): 18 s on 16 vCPUs (AMD EPYC).", "HSE06 single point, 3 runs (6 k-points, spin-polarised, cell with vacuum): from 4.5 min (42 atoms) to 20 min (84 atoms) on 16 vCPUs (AMD EPYC), summing to 35 min.", "Together these used 33 vCPU-hours and 8 s of an H100.", "These runs were for 6 cuts of its faces together."]}}